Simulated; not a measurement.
{"formula": "Mg4Ta2O9", "space_group": "P-3c1", "property": "the optical frequencies, with the atoms that move in each", "method": {"name": "lattice dynamics at Γ, starting from the crystal as relaxed in PBEsol", "program": "our DFT code", "run_in": "PBEsol", "as_run": ["Our DFT code calculated the vibrations at Γ by perturbation theory in PBEsol, for the relaxed crystal."], "in_general": "The harmonic frequencies at the zone centre of the primitive cell are calculated in the ground state's own method and magnetic order, for a metal or an insulator. They leave out the longitudinal shift, anharmonicity and the rest of the zone, so they can't show that a crystal is stable. Against 15 or more crystals' measurements, r²SCAN's and HSE06's highest frequency was typically 2 or 3% off, more if soft. Our DFT code gives the force constants, or VASP the forces on displaced atoms, from which our own scripts take them. The scripts impose the crystal's symmetry and the acoustic sum rule, and find the modes."}, "notes": ["Our DFT code calculated the vibrations at Γ by perturbation theory in PBEsol, for the relaxed crystal."], "structure": {"cell": {"a": 5.161, "c": 14.015}, "sites": [["Mg", "4d", "1/3", "2/3", 0.0166], ["Mg", "4d", "1/3", "2/3", 0.3092], ["Ta", "4c", 0, 0, 0.1427], ["O", "6f", 0.2878, 0, 0.25], ["O", "12g", 0.0294, 0.3469, 0.9153]], "relaxed_in": "PBEsol", "starting_structure": "a measured one from the Crystallography Open Database"}, "values": {"lowest_optical_vibration_at_Γ_in_cm⁻¹": 74, "highest_vibration_at_Γ_without_the_longitudinal_shift_in_cm⁻¹": 801}, "notes_on_the_results": {"notes": ["Optical vibrations at Γ in cm⁻¹, each with the element that has the largest share of its kinetic energy: 74 (×2, 71% Ta), 80 (×2, 66% Ta), 114 (×2, 89% Ta), 116 (85% Ta), 186 (69% Ta), 189 (58% Mg), 193 (59% Ta), 207 (61% Mg), 210 (×2, 55% O), 216 (88% Mg), 230 (×2, 47% Mg), 243 (59% Mg), 245 (×2, 90% O), 255 (×2, 86% O), 268 (83% Mg), 283 (77% O), 289 (×2, 60% O), 296 (×2, 50% O), 297 (×2, 57% Mg), 311 (×2, 51% Mg), 315 (83% Mg), 318 (×2, 61% O), 323 (69% Mg), 327 (×2, 54% O), 345 (69% Mg), 351 (86% O), 353 (×2, 83% Mg), 353 (×2, 79% Mg), 362 (83% O), 372 (×2, 68% Mg), 375 (×2, 82% O), 377 (97% O), 383 (79% O), 391 (×2, 56% O), 398 (83% O), 403 (×2, 76% O), 408 (×2, 69% O), 418 (×2, 79% O), 423 (97% O), 442 (94% O), 455 (97% O), 471 (×2, 95% O), 473 (×2, 95% O), 498 (65% O), 568 (×2, 95% O), 569 (×2, 96% O), 601 (79% O), 616 (×2, 94% O), 618 (×2, 93% O), 622 (97% O), 627 (94% O), 663 (×2, 94% O), 664 (×2, 94% O), 681 (86% O), 750 (99% O), 796 (94% O), 798 (96% O), 801 (97% O). In a polar crystal these are the transverse frequencies.", "Each element's frequency in cm⁻¹, if one of its atoms moved in every primitive cell, all in step, with the other atoms held, as a root mean square over sites and directions: Mg 327, Ta 227 and O 484. The root mean square of all the frequencies at Γ, with the three acoustic ones as zero, is 419 cm⁻¹."]}, "run_times": {"this_calculation": ["Our DFT code, PBEsol DFPT Γ-point phonons with their ground state (30 atoms, 36 k-points): 2.0 min on 16 vCPUs (AMD EPYC)."]}}